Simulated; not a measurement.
{"formula": "Y3ScCSb2", "space_group": "Immm", "property": "orbital make-up of the electronic states", "method": {"name": "r²SCAN, with Löwdin's projections of the states", "program": "our DFT code", "known_error": "In our tests on 61 crystals, our DFT code and VASP agreed within 0.05 eV on a centre and 1 point on a share nine times in ten, but another choice of orbitals often changes a share by 10 to 60% of itself, and typically moves a centre by 0.1 eV, or by 0.3 for an early metal's d and 0.7 for a metal's p."}, "notes": ["Our DFT code projects the states on free atoms' orbitals, made orthogonal by Löwdin's method, and our own script averages over energy, so counts and shares are approximate.", "A shell's centre is the mean energy of the middle 80% of its filled states, over all its element's atoms, and its marks are the means around their 10% and 90% points. Its count includes its share of the bonds, so a formally empty shell has one too.", "Energies are from the Fermi level, and states are counted down to −17 eV. A shell may have gaps between its marks, so its centre is a mean and needn't be a level. Weight in a distant band can pull a mark far out, and the centre too.", "Densities of states are of both spins, and are converged to about 5%, except beside narrow peaks and in dips. Those at the Fermi level are averaged over about 0.1 eV, so beside a steep edge they take in its tail.", "The rest of the states lies in shells that aren't named, such as most elements' outer s, or in no orbital, as between the atoms. Most metals' empty p shells aren't projected on, so their neighbours' counts and shares take in part of that weight.", "The d shells of Y and Sc are wide enough to take in part of the neighbours' states, so their weight in the filled states and at the Fermi level can be too high.", "These states are calculated without spin–orbit coupling, which would split Sb 5p."], "caution": "The crystal's structure or ground state is in some doubt; see the notes after the results.", "structure": {"cell": {"a": 4.505, "b": 4.737, "c": 15.851}, "sites": [["Y", "2a", 0, 0, 0], ["Y", "4j", 0.5, 0, 0.3399], ["Sc", "2c", 0.5, 0.5, 0], ["C", "2d", 0.5, 0, 0.5], ["Sb", "4j", 0.5, 0, 0.1412]], "relaxed_in": "r²SCAN", "starting_structure": "a calculated one from the Alexandria database"}, "values": {"filled_shells": {"Y 4d": {"electrons_per_atom": 2.1, "centre_eV": null, "lower_mark_eV": null, "upper_mark_eV": -0.2}, "Sc 3d": {"electrons_per_atom": 1.8, "centre_eV": -2.4, "lower_mark_eV": null, "upper_mark_eV": -0.2}, "C 2p": {"electrons_per_atom": 3.4, "centre_eV": -2.73, "lower_mark_eV": -4.3, "upper_mark_eV": -1.7}, "Sb 5s": {"electrons_per_atom": 1.5, "centre_eV": -10.06, "lower_mark_eV": -10.4, "upper_mark_eV": -9.4}, "Sb 5p": {"electrons_per_atom": 3.9, "centre_eV": -3.29, "lower_mark_eV": -4.6, "upper_mark_eV": -2.4}}, "states_at_the_fermi_level_per_eV_per_atom": 0.57, "mean_states_per_eV_per_atom_in_ranges_from_the_fermi_level": {"−1.5 to 0 eV": 0.23, "−0.3 to 0 eV": 0.58, "0 to 0.3 eV": 0.64, "0 to 1.5 eV": 0.74}, "shares_at_the_fermi_level_percent": {"Y 4d": 67, "Sc 3d": 21, "Sb 5p": 4, "C 2p": 2, "the rest": 6}, "states_at_the_fermi_level_per_eV_per_atom_of_its_element": {"Y 4d": 0.89, "Sc 3d": 0.83, "C 2p": 0.084, "Sb 5s": 0.006, "Sb 5p": 0.079}}, "ground_state": {"method": "r²SCAN", "program": "our DFT code", "energy_above_hull_meV_per_atom": 24, "magnetic_order": "ferromagnetic"}, "notes_on_the_results": {"notes": ["Part of Y 4d lies far down, among the s bands, which pull its lower mark down to −8.1 eV, and can pull its centre too, which comes out at −2.88 eV, so neither is given as a value.", "Part of Sc 3d lies far down, among the s bands, which pull its lower mark down to −6.8 eV, so that isn't given as a value.", "Within 1.5 eV of the Fermi level the density of states, per eV and atom and averaged over about 0.1 eV, is highest (1.00) at the upper end of that range. Within 1.5 eV of the Fermi level it is lowest (0.052) at −0.85 eV.", "The remaining notes are on the crystal's structure and ground state.", "DFT often gives a metal weak moments that the real one lacks, so this one's may not be real."]}, "run_times": {"this_property": ["Our DFT code, r²SCAN single point with density of states (7 atoms, 8×8×8 k-mesh, 15×15×15 k-mesh for the density of states, spin-polarised): 72 s on 16 vCPUs (AMD EPYC)."]}}